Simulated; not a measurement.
{"formula": "C6H4Cl2N2O2", "space_group": "P2_1/c", "property": "Bader charges", "method": {"name": "r²SCAN+rVV10, with Bader's analysis of the density", "program": "our DFT code", "known_error": "In our tests on over 100 crystals, our DFT code's and VASP's mean charges of an element differed by 0.01 e in the median, and by about 0.3 e at most, in perchlorates, where our DFT code's match a calculation with all the electrons."}, "notes": ["Sites are numbered by element in the order of the structure's list, and are given only where an element's atoms differ by 0.05 e or more.", "A Bader charge is not an oxidation state: in a salt it's usually smaller, and in an alloy it also counts how the atoms share the space.", "Our own script averages the atoms' charges, and gives any maximum of the density on a bond between two like atoms of a non-metal or metalloid to those atoms."], "caution": "The crystal's structure or ground state is in some doubt; see the notes after the results.", "structure": {"cell": {"a": 7.379, "b": 9.41, "c": 12.332, "beta": 119.47}, "sites": [["C", "4e", 0.1793, 0.1338, 0.4658], ["C", "4e", 0.1855, 0.0511, 0.372], ["C", "4e", 0.2392, 0.0722, 0.5789], ["C", "4e", 0.25, 0.5877, 0.8932], ["C", "4e", 0.3104, 0.5684, 0.103], ["C", "4e", 0.3181, 0.6541, 0.0099], ["H", "4e", 0.2342, 0.1313, 0.6523], ["H", "4e", 0.2555, 0.6478, 0.8202], ["H", "4e", 0.3875, 0.6611, 0.4522], ["H", "4e", 0.438, 0.6616, 0.6066], ["O", "4e", 0.3653, 0.5428, 0.3024], ["O", "4e", 0.4344, 0.7538, 0.7484], ["N", "4e", 0.3733, 0.6213, 0.2236], ["N", "4e", 0.3845, 0.7114, 0.5241], ["Cl", "4e", 0.0981, 0.1916, 0.9393], ["Cl", "4e", 0.1148, 0.1231, 0.2284]], "relaxed_in": "r²SCAN+rVV10", "starting_structure": "a measured one from the Crystallography Open Database"}, "values": {"mean_charges_e": {"C": 0.21, "H": 0.32, "O": -0.54, "N": -0.52, "Cl": -0.21}, "charges_of_unlike_sites_e": {"C1": 0.11, "C2": 0.08, "C3": 0.07, "C4": 0.05, "C5": 0.34, "C6": 0.61, "H1": 0.14, "H2": 0.13, "H3": 0.49, "H4": 0.5, "N1": 0.26, "N2": -1.29}, "mean_basin_volumes_Å3": {"C": 9.0, "H": 3.9, "O": 15.7, "N": 12.0, "Cl": 29.4}}, "ground_state": {"method": "r²SCAN+rVV10", "program": "our DFT code", "energy_above_hull_meV_per_atom": 400, "magnetic_order": "none"}, "notes_on_the_results": {"notes": ["The remaining notes are on the crystal's structure and ground state.", "In our tests on crystals of molecules, so narrow a gap in r²SCAN+rVV10 was typically 25 to 40% narrower than HSE06's, which may itself be too narrow."]}, "run_times": {"this_property": ["Our DFT code, r²SCAN+rVV10 single point with Bader charges (64 atoms, 60 k-points): 42 s on 16 vCPUs (Intel Xeon)."]}}